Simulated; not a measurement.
{"formula": "CsW3Cl9", "space_group": "P-3", "property": "magnetic ordering temperature, exchange couplings and magnons", "method": {"name": "r²SCAN+U+rVV10 (U = 3 eV on W) fit to collinear orders' energies, with a classical Monte Carlo", "program": "The DFT code and UppASD 6.0.2", "known_error": "On oxides and fluorides with a U it was mostly too low, and came within a quarter of the measured ordering temperature for 7 of 9 in our first test but only 1 of 11 in a second, where it gave 0.1 to 2 times the measured one, and it was far too high for a ferromagnetic iodide."}, "notes": ["Those differ slightly, which adds to the error of any difference between the runs, and can by itself fail a check.", "These values belong to the calculated collinear order, which may well not be the real one, and another order would have others.", "The couplings are from the energies of collinear orders, with the relaxed crystal held. 14 runs were made, in cells of up to 52 atoms, of which 3 are left out, for moments that changed their sizes or directions. The k-meshes have 8 to 18 points. The order's distortion, which is averaged out of the structure, is left out of these runs too. It lowers the calculated order, so the model can understate that order's stability and its ordering temperature.", "The model leaves out anisotropy, which can hold a collinear order against a small gain.", "The Curie–Weiss temperature is much rougher than an ordering temperature, and can have the wrong sign where couplings compete.", "A coupling's neighbours are the number of such pairs that an atom of its first site has, on average.", "With the same couplings, quantum spins S would have mean-field and Curie–Weiss temperatures (S + 1)/S times as large as these classical ones.", "With a U the couplings and magnons may still be too strong. Classical spins order too low, which can hide that in the temperature.", "The values leave out spin–orbit coupling.", "The remaining notes are on the crystal's structure and ground state.", "The magnetic orders were compared without spin–orbit coupling, which is strong on W, and can change which is lowest.", "r²SCAN+U+rVV10 can choose the wrong magnetic order, or give one to a crystal that really has none."], "caution": "Some of these results are doubtful; see the notes after them.", "values": {"curie_temperature_K": null, "mean_field_temperature_K": null, "curie_weiss_temperature_K": -6410, "model_keeps_the_order": false, "magnon_bandwidth_meV": null, "mean_spins_with_what_they_induce_μB": {"W": 2.0}, "chief_couplings": [{"pair": "W–W", "distance_Å": 3.1, "neighbours": 2, "spins": "67% opposed", "J_meV": -561.0}, {"pair": "W–W", "distance_Å": 3.12, "neighbours": 2, "spins": "67% opposed", "J_meV": -67.7}, {"pair": "W–W", "distance_Å": 4.39, "neighbours": 1, "spins": "33% opposed", "J_meV": 244.6}, {"pair": "W–W", "distance_Å": 6.33, "neighbours": 2, "spins": "67% opposed", "J_meV": 160.5}, {"pair": "W–W", "distance_Å": 6.35, "neighbours": 1, "spins": "33% opposed", "J_meV": -1286.4}, {"pair": "W–W", "distance_Å": 6.51, "neighbours": 2, "spins": "67% opposed", "J_meV": -322.0}, {"pair": "W–W", "distance_Å": 7.06, "neighbours": 1, "spins": "33% opposed", "J_meV": 964.1}]}, "structure": {"cell": {"a": 9.34, "c": 8.594}, "sites": [["Cs", "2d", "1/3", "2/3", 0.1214], ["W", "6g", 0.0375, 0.2086, 0.6468], ["Cl", "6g", 0.0407, 0.2287, 0.1749], ["Cl", "6g", 0.0767, 0.4359, 0.8091], ["Cl", "6g", 0.1472, 0.7283, 0.4999]], "relaxed_in": "r²SCAN+U+rVV10 (U = 3 eV on W)", "starting_structure": "a calculated one from the Materials Project"}, "ground_state": {"method": "r²SCAN+U+rVV10", "program": "dft", "energy_above_hull_meV_per_atom": 134, "magnetic_order": "ferrimagnetic"}, "notes_on_the_results": {"notes": ["They are fitted to E = −Σ J e·e over pairs of unit vectors, so a positive J favours parallel spins. There are 7 couplings, out to 7.1 Å, which take in those of longer bonds. They have as many terms as there are energies, so nothing tests the fit. One of the orders lies 1100 meV per spin below the calculated order.", "All of one atom's couplings add up to: W +501 meV. In such a sum each counts as positive where it favours this order. In the model, parallel spins lie 1080 meV per spin above this order, with the structure held.", "Cooled in UppASD, the model ends in a spiral or canted state, 1100 meV per spin below this order. That gain is 81.8% of the cooled state's energy. In that state the W–W pairs at 6.35 Å that are parallel in this order have a mean cosine of −0.89, and the W–W pairs at 7.06 Å that are opposed in this order have a mean cosine of +1.00.", "In a classical Monte Carlo (UppASD) the cooled state orders at 4140 K, against 10700 K in mean field. Since that state isn't the collinear order that was calculated, neither of its temperatures is given as a value.", "The remaining notes are on the crystal's structure and ground state.", "The lowest calculated mixture of competing phases rests on the fitted energy of W, with which that metal's compounds are usually off by 0.1 eV for each of its atoms, and seldom by over 0.3. Alloys and other metal-rich compounds of W are left out in r²SCAN+U+rVV10, and one of them might lower the mixture.", "Its opposed W moments are equal, as in an antiferromagnet, and it counts as ferrimagnetic only because the cell that was calculated lacks the symmetry that relates their sites in the structure that is given.", "In its magnetic order, a distortion shifts atoms by up to 0.08 Å, which is averaged out in the structure that is given.", "The gap in r²SCAN+U+rVV10 may be too narrow, but a U on Mo or W can also open a gap in a crystal that is really a metal.", "A U works against bonds between atoms of Mo or W, and favours moments in their place: in our tests with r²SCAN, it removed the pairs of MoO₂'s measured structure, and took the real La₂Mo₂O₇ from 9 to 67 meV per atom above the hull. Here such atoms have moments and lie near enough to bond, so those moments, the structure and any gap may be false, and the crystal may seem more stable than it is."]}, "run_times": {"this_property": ["r²SCAN+U+rVV10 single point, 11 runs (spin-polarised): from 27 s (26 atoms, 18 k-points) to 2.1 min (52 atoms, 12 k-points) on 16 vCPUs (AMD EPYC), summing to 9.8 min.", "r²SCAN+U+rVV10 single point, 3 runs (spin-polarised): from 12 min (26 atoms, 18 k-points) to 26 min (52 atoms, 9 k-points) on 16 vCPUs (AMD EPYC), summing to 60 min.", "UppASD, classical Heisenberg Monte Carlo temperature scan with the model's ground state (6 spins and 33 couplings per cell, supercells of some thousands of spins): 17 s on 16 vCPUs (Intel Xeon).", "Together these used 19 vCPU-hours."]}}